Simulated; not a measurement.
{"material": "amorphous SiO₂/largely crystalline HfO₂ with an oxide layer of 75% Ga and 25% Be", "family": "dipole layers between amorphous silica and largely crystalline hafnia", "design": {"dopant": "Be", "codopant": "Ga", "share": 75}, "added_cations_1e14_per_cm2": {"Be": 1.81, "Ga": 5.44}, "method": "Learned potentials made this structure. NEP89 quenched the two films, and PET-MAD relaxed them, and then, with every mass set to 25 u, melted the middle of the stack at 5000 K, held it at 3200 K for 4.5 ps, cooled it to 1400 K in 9 ps and then to 100 K, and relaxed it. r²SCAN at 500 eV (PAW, Γ point, dipole correction) then relaxed it for up to 12 steps, towards 0.12 eV/Å. Atoms tagged 0 stayed where the potentials put them, and those tagged 2 moved as one body. The undoped stacks' and crystalline oxides' values were calculated beforehand in the DFT code, with the same PAW files. A threshold shift is the vacuum step of a blank, which is the same stack with a layer of HfO₂, less this stack's.", "check_against_measurements": "This method missed its check: for six elements, differences between mean shifts were 0.32 V off, where 0.25 was allowed and predicting no change gives 0.44. That supports a large change's direction, and not its size. The other quantities are unchecked. No measured shift was compared for Be. No measured shift was compared for Ga.", "limits": "There is no silicon channel, gate metal or fixed charge, and the layer was put at the interface by hand. The potentials have no explicit long-range electrostatics. PET-MAD's energies favour large dipoles more than r²SCAN's do, so it probably exaggerates differences between layers. The slab's free faces can set its gap. The melt's height is fixed by an assumed volume for each oxide, which the added thickness mostly repeats.", "note": "This is one small glass. Its step scatters from glass to glass by 0.6 to 1.2 V, depending on the layer, so only the mean of many is a prediction. A state's shares are as the DFT code divides it among the atoms, and another division would give other shares.", "zero_of_the_shifts": "The blank only adds HfO₂ to HfO₂, which should shift nothing, yet its vacuum step lies 0.26 ± 0.05 V from that of the stack with no layer, for an unknown cause. So the zero of these shifts is unsure by about that much, and those from the blank were mostly more negative than the measured ones.", "threshold_shift_of_all_cells_V": {"mean": 0.163, "standard_error": 0.08, "cells": 128, "mean_from_the_stack_with_no_layer": 0.428}, "r2SCAN": {"vacuum_step_hafnia_less_silica_eV": -2.163, "slab_gap_eV": 4.064, "highest_filled_state_shares": {"O": 0.94, "Si": 0.03, "Hf": 0.01, "Ga": 0.02, "Be": 0.0}, "lowest_empty_state_shares": {"O": 0.39, "Si": 0.0, "Hf": 0.59, "Ga": 0.02, "Be": 0.0}, "threshold_shift_V": 1.165, "largest_force_left_eV_per_angstrom": 0.101, "dopants": {"Be": {"effective_coordination_number": 2.94, "oxygen_bond_angstrom": 1.526, "share_of_its_oxygens_on_Si": 0.67, "share_of_its_oxygens_on_Hf": 0.5}, "Ga": {"effective_coordination_number": 4.04, "oxygen_bond_angstrom": 1.869, "share_of_its_oxygens_on_Si": 0.35, "share_of_its_oxygens_on_Hf": 0.65}}, "Si_O_Si_bridges": 41, "oxygens_on_one_Si": 14, "O_O_bonds": 0}, "structure_from_the_learned_potentials": {"cell_angstrom": [10.5, 10.5, 29.0], "elements": "O O Si Si Si Si O Si O O O Si O O O O O O O O Si Si Si Si O O O O O O O Si O O O O O O Si O Si O O O Si Si Si Si O O Si Si Si O O O Si O O O O O O Si Si Si O O O O O O Hf O O O Hf O Hf O O Hf Hf O Hf O O O O Hf O Hf Hf O O O O O O O O O O O O O O O O Hf O O Hf Hf O Hf O O O O Hf Hf Hf O Hf Hf Hf Hf O O O O O O Hf O O O O Hf Hf O O Hf O Ga O Ga Ga O Be Ga O Ga O O Ga O O O O Be O", "tags": "0100001111100111010100100100001000100110110110111110111110110001001100001121112222212221222111221122212121111112122221121212122112112221121121211111111111111111111", "positions_angstrom": [[1.488, 1.186, 7.247], [1.336, 0.692, 11.517], [5.208, 3.607, 6.591], [2.001, 6.512, 8.812], [0.108, 1.765, 7.941], [2.524, 10.424, 7.021], [9.315, 3.855, 11.881], [7.673, 1.338, 11.418], [2.704, 5.853, 12.112], [2.131, 3.281, 11.293], [0.037, 2.205, 13.844], [10.142, 4.735, 8.241], [2.964, 9.984, 8.54], [8.268, 7.965, 11.133], [3.673, 1.362, 10.382], [2.576, 5.994, 15.436], [0.076, 7.246, 5.447], [6.714, 9.041, 15.121], [6.92, 10.474, 6.459], [3.056, 1.62, 13.105], [5.449, 0.636, 6.793], [6.545, 5.991, 6.732], [4.326, 5.687, 11.695], [3.738, 6.014, 6.456], [5.057, 3.62, 8.207], [6.743, 4.384, 10.462], [7.717, 6.801, 5.976], [5.443, 2.107, 6.114], [2.614, 6.814, 5.623], [1.752, 9.341, 6.089], [1.997, 7.268, 10.208], [5.653, 4.68, 9.27], [9.348, 0.839, 7.432], [1.266, 7.563, 7.816], [7.24, 10.369, 10.963], [9.539, 5.99, 7.42], [3.376, 6.123, 8.041], [4.553, 9.42, 10.475], [8.294, 3.829, 10.554], [9.103, 8.836, 6.562], [2.589, 1.766, 11.55], [0.132, 1.741, 9.551], [10.342, 3.314, 7.461], [7.763, 0.911, 14.909], [6.07, 3.549, 12.988], [9.23, 7.217, 6.376], [10.388, 0.756, 10.837], [4.336, 8.72, 11.931], [4.425, 5.265, 10.153], [9.105, 4.578, 9.435], [10.107, 3.657, 13.292], [4.172, 0.146, 9.418], [1.789, 7.3, 11.81], [7.232, 4.672, 12.949], [0.343, 7.246, 12.445], [2.745, 8.495, 12.307], [8.218, 9.866, 15.051], [7.96, 9.428, 8.656], [9.872, 9.821, 10.314], [7.935, 2.3, 10.13], [6.523, 4.466, 6.165], [3.907, 4.44, 6.028], [3.986, 0.092, 6.273], [8.304, 9.312, 10.252], [1.427, 7.761, 6.199], [8.323, 10.082, 7.23], [4.717, 4.35, 12.541], [5.867, 6.416, 15.15], [5.176, 6.732, 6.266], [1.083, 5.178, 8.852], [6.45, 5.825, 8.383], [5.37, 0.556, 8.413], [6.595, 1.984, 16.056], [3.826, 8.523, 15.85], [7.535, 4.259, 21.73], [0.952, 7.776, 17.464], [4.181, 9.954, 19.452], [9.239, 5.515, 19.765], [7.536, 8.04, 23.109], [0.541, 6.794, 21.528], [4.036, 4.265, 21.74], [5.786, 5.376, 22.014], [4.034, 8.043, 23.115], [8.953, 9.479, 16.434], [5.786, 0.132, 22.022], [0.536, 4.264, 21.74], [9.285, 1.494, 23.502], [4.987, 3.084, 17.284], [2.285, 1.499, 23.51], [4.035, 2.795, 23.133], [5.786, 1.496, 23.5], [8.803, 4.237, 18.153], [7.348, 7.058, 19.441], [3.644, 0.166, 17.725], [2.286, 9.192, 23.546], [2.286, 3.944, 23.553], [9.209, 0.188, 19.756], [2.364, 0.199, 20.012], [9.282, 3.94, 23.551], [0.538, 9.518, 21.73], [4.028, 1.546, 21.547], [4.964, 9.563, 13.119], [2.284, 6.749, 23.493], [0.654, 10.378, 17.999], [7.534, 1.542, 21.544], [7.223, 0.921, 17.61], [9.23, 1.205, 11.904], [0.086, 5.143, 17.388], [7.096, 3.414, 19.04], [2.182, 9.314, 16.992], [7.305, 5.817, 17.862], [4.024, 6.794, 21.529], [7.591, 1.498, 19.4], [0.538, 8.041, 23.114], [5.788, 9.187, 23.541], [2.286, 0.137, 22.027], [7.536, 9.514, 21.723], [5.71, 5.553, 19.883], [7.815, 3.707, 16.434], [4.034, 9.519, 21.73], [0.417, 6.57, 18.927], [0.536, 2.794, 23.134], [3.337, 1.986, 16.828], [9.287, 6.744, 23.482], [0.757, 1.386, 19.327], [9.286, 5.375, 22.014], [2.285, 5.382, 22.018], [4.007, 6.713, 19.378], [5.879, 0.395, 19.926], [5.789, 3.941, 23.552], [2.114, 3.109, 15.585], [5.648, 8.172, 19.408], [5.784, 6.747, 23.48], [0.537, 1.546, 21.547], [7.536, 2.792, 23.13], [9.577, 2.565, 18.9], [9.139, 7.955, 18.984], [9.284, 9.185, 23.54], [4.458, 5.866, 17.608], [7.502, 5.057, 14.838], [9.287, 0.131, 22.023], [3.138, 8.368, 18.691], [7.534, 6.788, 21.526], [1.111, 4.801, 15.502], [4.875, 0.975, 15.585], [4.937, 9.771, 14.902], [2.172, 5.861, 19.721], [5.8, 4.538, 18.176], [9.104, 7.86, 12.787], [2.085, 0.426, 15.671], [6.82, 7.572, 14.699], [9.481, 9.57, 18.139], [2.057, 2.404, 18.306], [4.204, 6.663, 15.917], [8.106, 6.924, 14.146], [9.518, 4.509, 14.597], [1.685, 1.596, 14.302], [1.032, 4.51, 13.379], [4.948, 7.157, 11.952], [9.057, 9.402, 13.764], [6.014, 3.434, 14.616], [2.002, 4.423, 12.208], [6.556, 2.131, 12.334]]}, "structure_after_r2SCAN": {"cell_angstrom": [10.5, 10.5, 29.0], "elements": "O O Si Si Si Si O Si O O O Si O O O O O O O O Si Si Si Si O O O O O O O Si O O O O O O Si O Si O O O Si Si Si Si O O Si Si Si O O O Si O O O O O O Si Si Si O O O O O O Hf O O O Hf O Hf O O Hf Hf O Hf O O O O Hf O Hf Hf O O O O O O O O O O O O O O O O Hf O O Hf Hf O Hf O O O O Hf Hf Hf O Hf Hf Hf Hf O O O O O O Hf O O O O Hf Hf O O Hf O Ga O Ga Ga O Be Ga O Ga O O Ga O O O O Be O", "tags": "0100001111100111010100100100001000100110110110111110111110110001001100001121112222212221222111221122212121111112122221121212122112112221121121211111111111111111111", "positions_angstrom": [[1.488, 1.186, 7.247], [1.399, 0.704, 11.491], [5.208, 3.607, 6.591], [2.001, 6.512, 8.812], [0.108, 1.765, 7.941], [2.524, 10.424, 7.021], [9.374, 3.815, 11.845], [7.738, 1.313, 11.412], [2.786, 5.862, 12.104], [2.184, 3.302, 11.191], [0.129, 2.217, 13.828], [10.142, 4.735, 8.241], [2.964, 9.984, 8.54], [8.352, 7.922, 11.076], [3.725, 1.381, 10.355], [2.711, 6.016, 15.349], [0.076, 7.246, 5.447], [6.881, 9.065, 15.046], [6.92, 10.474, 6.459], [3.141, 1.688, 13.037], [5.449, 0.636, 6.793], [6.545, 5.991, 6.732], [4.403, 5.707, 11.692], [3.738, 6.014, 6.456], [5.057, 3.62, 8.207], [6.75, 4.333, 10.443], [7.717, 6.801, 5.976], [5.443, 2.107, 6.114], [2.614, 6.814, 5.623], [1.752, 9.341, 6.089], [2.037, 7.271, 10.207], [5.653, 4.68, 9.27], [9.348, 0.839, 7.432], [1.266, 7.563, 7.816], [7.309, 10.334, 10.986], [9.539, 5.99, 7.42], [3.376, 6.123, 8.041], [4.577, 9.417, 10.449], [8.315, 3.806, 10.54], [9.103, 8.836, 6.562], [2.637, 1.799, 11.495], [0.157, 1.744, 9.548], [10.342, 3.314, 7.461], [7.952, 0.924, 14.814], [6.16, 3.567, 12.947], [9.23, 7.217, 6.376], [10.442, 0.745, 10.82], [4.41, 8.73, 11.905], [4.448, 5.284, 10.155], [9.106, 4.591, 9.436], [10.191, 3.652, 13.239], [4.172, 0.146, 9.418], [1.877, 7.3, 11.807], [7.323, 4.693, 12.884], [0.44, 7.215, 12.454], [2.828, 8.493, 12.313], [8.393, 9.874, 14.954], [7.96, 9.428, 8.656], [9.924, 9.812, 10.291], [7.981, 2.27, 10.116], [6.523, 4.466, 6.165], [3.907, 4.44, 6.028], [3.986, 0.092, 6.273], [8.356, 9.293, 10.23], [1.427, 7.761, 6.199], [8.323, 10.082, 7.23], [4.798, 4.375, 12.538], [5.999, 6.459, 15.053], [5.176, 6.732, 6.266], [1.083, 5.178, 8.852], [6.45, 5.825, 8.383], [5.37, 0.556, 8.413], [6.788, 1.99, 15.961], [3.991, 8.544, 15.751], [7.746, 4.295, 21.596], [1.143, 7.818, 17.382], [4.391, 9.98, 19.32], [9.424, 5.544, 19.641], [7.746, 8.076, 22.975], [0.751, 6.829, 21.394], [4.246, 4.301, 21.606], [5.997, 5.411, 21.879], [4.244, 8.079, 22.981], [9.157, 9.47, 16.314], [5.996, 0.167, 21.888], [0.746, 4.3, 21.605], [9.496, 1.53, 23.368], [5.178, 3.091, 17.211], [2.495, 1.535, 23.375], [4.246, 2.831, 22.999], [5.996, 1.532, 23.366], [9.002, 4.253, 18.034], [7.554, 7.078, 19.304], [3.831, 0.206, 17.614], [2.496, 9.227, 23.412], [2.496, 3.979, 23.418], [9.416, 0.21, 19.642], [2.559, 0.217, 19.882], [9.492, 3.975, 23.417], [0.749, 9.554, 21.596], [4.238, 1.582, 21.412], [5.074, 9.591, 13.058], [2.495, 6.784, 23.359], [0.833, 10.428, 17.862], [7.745, 1.577, 21.41], [7.409, 0.911, 17.506], [9.293, 1.184, 11.897], [0.27, 5.169, 17.282], [7.301, 3.438, 18.942], [2.37, 9.35, 16.88], [7.504, 5.838, 17.722], [4.234, 6.83, 21.395], [7.799, 1.522, 19.275], [0.748, 8.077, 22.98], [5.998, 9.223, 23.407], [2.496, 0.173, 21.893], [7.746, 9.55, 21.589], [5.917, 5.58, 19.756], [7.984, 3.706, 16.345], [4.244, 9.554, 21.596], [0.611, 6.588, 18.812], [0.746, 2.83, 23.0], [3.525, 2.028, 16.721], [9.497, 6.78, 23.347], [0.959, 1.408, 19.198], [9.496, 5.411, 21.879], [2.496, 5.417, 21.884], [4.21, 6.737, 19.244], [6.087, 0.426, 19.802], [5.999, 3.977, 23.418], [2.267, 3.144, 15.5], [5.86, 8.189, 19.283], [5.994, 6.783, 23.346], [0.748, 1.582, 21.413], [7.746, 2.828, 22.996], [9.776, 2.586, 18.778], [9.339, 7.985, 18.877], [9.495, 9.22, 23.405], [4.644, 5.875, 17.49], [7.624, 5.084, 14.769], [9.498, 0.167, 21.888], [3.355, 8.394, 18.574], [7.744, 6.824, 21.392], [1.25, 4.823, 15.388], [5.062, 0.999, 15.493], [5.111, 9.798, 14.83], [2.379, 5.896, 19.606], [6.003, 4.549, 18.061], [9.21, 7.847, 12.712], [2.269, 0.46, 15.583], [6.966, 7.598, 14.624], [9.68, 9.592, 18.015], [2.259, 2.438, 18.206], [4.345, 6.684, 15.811], [8.242, 6.934, 14.083], [9.625, 4.545, 14.519], [1.794, 1.634, 14.249], [1.131, 4.486, 13.297], [5.029, 7.172, 11.942], [9.208, 9.399, 13.66], [6.141, 3.458, 14.575], [2.076, 4.434, 12.114], [6.636, 2.131, 12.327]]}, "run_times": ["melt and quench of 2 cells with the learned potential PET-MAD, 64 runs (163 atoms): 2,956 to 6,486 s each on 4 vCPUs (AMD EPYC).", "r²SCAN relaxation, 128 runs (163 atoms): 114 to 1,093 s each on 16 vCPUs (AMD EPYC, Intel Xeon).", "HSE06 single point, 4 runs (163 atoms): 380 to 1,127 s each on 16 vCPUs (AMD EPYC, Intel Xeon)."]}